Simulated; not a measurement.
{"formula": "BaIrSn2Ge", "space_group": "I4mm", "property": "Bader charges", "method": {"name": "r²SCAN, with Bader's analysis of the density", "program": "our DFT code", "known_error": "In our tests on over 100 crystals, our DFT code's and VASP's mean charges of an element differed by 0.01 e in the median, and by about 0.3 e at most, in perchlorates, where our DFT code's match a calculation with all the electrons."}, "notes": ["A Bader charge is not an oxidation state: in a salt it's usually smaller, and in an alloy it also counts how the atoms share the space.", "Our own script averages the atoms' charges, and gives any maximum of the density on a bond between two like atoms of a non-metal or metalloid to those atoms.", "Electrons between the atoms, as in an electride, count as an atom's unless the density has a maximum there.", "The values leave out spin–orbit coupling."], "values": {"mean_charges_e": {"Ba": 1.25, "Ir": -1.32, "Sn": 0.21, "Ge": -0.35}, "mean_basin_volumes_Å3": {"Ba": 25.8, "Ir": 26.7, "Sn": 24.2, "Ge": 23.6}}, "structure": {"cell": {"a": 4.779, "c": 10.905}, "sites": [["Ba", "2a", 0, 0, 0], ["Ir", "2a", 0, 0, 0.3515], ["Sn", "4b", 0, 0.5, 0.2438], ["Ge", "2a", 0, 0, 0.5705]], "relaxed_in": "r²SCAN", "starting_structure": "a calculated one from the Open Quantum Materials Database"}, "ground_state": {"method": "r²SCAN", "program": "our DFT code", "energy_above_hull_meV_per_atom": 0, "magnetic_order": "none"}, "run_times": {"this_property": ["Our DFT code, r²SCAN single point with Bader charges (5 atoms, 864 k-points): 24 s on 4 vCPUs (AMD EPYC)."]}}